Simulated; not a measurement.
{"formula": "Ca2MnO4", "space_group": "I4_1/acd", "property": "a calculation that gave no result", "of": {"calculation": "a search for hops corrected in HSE06", "settings": {"ion": "O", "by": "interstitial", "charge": 0, "directions": 1}}, "method": {"name": "a search for hops corrected in HSE06, for the crystal as relaxed in r²SCAN+U (U = 1.7 eV on Mn)", "program": "dft"}, "notes": ["The remaining notes are on the crystal's structure and ground state.", "In our tests on oxides, the gap in r²SCAN with a U missed measured ones by 0.5 eV on average, and was about as often too wide as too narrow.", "r²SCAN+U can choose the wrong magnetic order, or give one to a crystal that really has none."], "structure": {"origin_choice": 2, "cell": {"a": 5.169, "c": 24.134}, "sites": [["Ca", "16d", 0, 0.25, 0.0507], ["Mn", "8a", 0, 0.25, 0.375], ["O", "16d", 0, 0.25, 0.2945], ["O", "16f", 0.2053, 0.4553, 0.125]], "relaxed_in": "r²SCAN+U (U = 1.7 eV on Mn)", "starting_structure": "a calculated one from the Materials Project"}, "ground_state": {"method": "r²SCAN+U", "program": "dft", "energy_above_hull_meV_per_atom": 0, "magnetic_order": "antiferromagnetic"}, "notes_on_the_results": {"notes": ["No barrier is given for interstitial O in a neutral cell, since two of the supercell of one of the interstitial's formss ended in different magnetic states, with net moments of 0.0 and 2.0 μB. The search ran in the learned potential PET-OMat, in a supercell of 112 atoms that repeats every 10.3 Å, with the crystal's lattice held. The supercell is neutral, but its interstitial may pass charge to the crystal's bands, and a real one may be charged. The lattice is r²SCAN+U's, and HSE06's own could give another barrier. r²SCAN+U by the DFT code ran first, and put the saddle that seems to limit the path at 0.89 eV above one form of the interstitial, which needn't be the lowest in r²SCAN+U, with no correction for the cell's size. That isn't HSE06's value. r²SCAN+U's forces were already small for the interstitial, which it left as the potential had relaxed it. As the potential relaxes it in this supercell, without DFT, the interstitial can rest in several forms. Form A is at (0.36, 0.13, 0.02), with 3 Ca at 2.17 to 2.29 Å and 1 O at 1.47 Å. Form B, which is 0.03 eV higher, is at (0.12, 0.11, 0.48), with 3 Ca at 2.18 to 2.29 Å and 1 O at 1.47 Å. In HSE06, form A is the lowest, and form B is 0.03 eV higher. Energies are counted from the interstitial's lowest form, and the potential's values, in the same supercell, are in brackets. Those values, all of the potential's other figures below and the lengths of the hops come from structures that the potential relaxed and DFT didn't. The interstitial's hops calculated in HSE06 are one from form A to form B, in which 2 atoms move together, by 1.11 and 1.10 Å, with its saddle at 0.44 eV (0.39); one from form A to form A, in which 2 atoms move together, by 1.10 and 1.10 Å, at 0.44 eV (0.39); one from form B to form B, in which 2 atoms move together, by 1.11 and 1.11 Å, at 0.48 eV (0.43); another from form A to form B, in which 2 atoms move together, by 1.11 and 1.10 Å, at 0.49 eV (0.44); one from form A to form A, in which 2 atoms move, but not in step, by 2.55 and 2.55 Å, at 1.27 eV (0.76); one from form A to form B, in which 2 atoms move, but not in step, by 2.62 and 2.55 Å, at 1.27 eV (0.76); one from form B to form B, in which 2 atoms move, but not in step, by 2.62 and 2.62 Å, at 1.27 eV (0.75); one from form A to form B, in which 2 atoms move, but not in step, by 3.67 and 1.10 Å, at 1.28 eV (0.76); one from form A to form A, in which 2 atoms move, but not in step, by 3.86 and 1.10 Å, at 1.28 eV (0.76); one from form B to form B, in which 2 atoms move, but not in step, by 3.77 and 1.11 Å, at 1.28 eV (0.77); one from form B to form B, in which 2 atoms move together, by 3.72 and 1.11 Å, at 1.28 eV (0.77); one from form B to form B, in which 2 atoms move, but not in step, by 2.54 and 2.54 Å, at 1.28 eV (0.77); one from form B to form B, in which 2 atoms move, but not in step, by 3.87 and 1.11 Å, at 1.28 eV (0.77); one from form A to form B, in which 2 atoms move, but not in step, by 2.61 and 2.54 Å, at 1.29 eV (0.77); one from form A to form A, in which 2 atoms move, but not in step, by 2.61 and 2.61 Å, at 1.29 eV (0.77); one from form A to form B, in which 2 atoms move, but not in step, by 2.76 and 2.54 Å, at 1.67 eV (1.06); one from form A to form B, in which 2 atoms move, but not in step, by 2.76 and 2.62 Å, at 1.67 eV (1.05); one from form A to form A, in which 2 atoms move, but not in step, by 2.76 and 2.55 Å, at 1.67 eV (1.06); one from form B to form B, in which 2 atoms move, but not in step, by 2.75 and 2.75 Å, at 1.67 eV (1.06); one from form B to form B, in which 2 atoms move, but not in step, by 3.67 and 2.75 Å, at 1.67 eV (1.06); one from form A to form A, in which 2 atoms move, but not in step, by 2.76 and 2.76 Å, at 1.67 eV (1.06); one from form B to form B, in which 2 atoms move, but not in step, by 2.75 and 2.54 Å, at 1.68 eV (1.06); one from form A to form B, in which 2 atoms move, but not in step, by 3.77 and 2.61 Å, at 1.68 eV (1.06); one from form A to form B, in which 2 atoms move, but not in step, by 2.75 and 2.55 Å, at 1.68 eV (1.07); one from form A to form A, in which 2 atoms move, but not in step, by 2.76 and 2.61 Å, at 1.68 eV (1.06); one from form A to form A, in which 2 atoms move, but not in step, by 3.78 and 2.55 Å, at 1.68 eV (1.06); one from form A to form A, in which 2 atoms move together, by 3.67 and 1.10 Å, at 1.77 eV (1.30); one from form A to form B, in which 2 atoms move, but not in step, by 3.78 and 2.54 Å, at 1.81 eV (1.31); one from form A to form B, in which 2 atoms move, but not in step, by 3.86 and 2.54 Å, at 1.82 eV (1.32). The potential's own energies, on structures that it relaxed and DFT didn't, give 0.75 eV in this supercell. Taken as they stand, DFT's give a path along a, or along a like direction in a separate row at 1.27 eV. That figure fails a check, so it may be far off, and doesn't count as a value. For such a defect a potential can be much farther from DFT than for a simple ion in a salt. In the supercell the potential has 0.76 eV for the saddle that limits its own easiest path, and on the same structures, with no atom moved, a second potential, MACE-MPA-0, has 0.90 eV."]}, "run_times": {"this_calculation": ["PBEsol+U single point (28 atoms, 9 k-points, spin-polarised): 10 s on 4 vCPUs (Intel Xeon).", "HSE06 single point, 74 runs (spin-polarised): from 15 s (28 atoms, 9 k-points) to 10 min (113 atoms, 1 k-point) on 16 vCPUs, summing to 5.7 h.", "r²SCAN+U single point (28 atoms, 9 k-points, spin-polarised): 13 s on 4 vCPUs (Intel Xeon).", "r²SCAN+U single point, 56 runs (113 atoms, 1 k-point, spin-polarised): 17 to 75 s each on 16 vCPUs, summing to 29 min.", "The learned potential PET-OMat, relaxations and nudged elastic bands for an interstitial's hops, then single points of the smaller cell in MACE-MPA-0 (113 atoms, at least 35 paths, minima and saddles relaxed again with 225 atoms): 4.6 h on 16 vCPUs (AMD EPYC).", "The learned potential PET-OMat, finite-difference Hessian to precondition DFT's steps, 31 runs (113 atoms): 65 s to 2.5 min each on 4 vCPUs, summing to 49 min.", "Together these used 176 vCPU-hours."]}}